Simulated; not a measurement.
{"formula": "MgVSi2O6", "space_group": "C2/c", "property": "lattice thermal conductivity", "of": {"temperature_K": 600}, "method": {"name": "the phonons' Boltzmann equation with three-phonon, four-phonon and isotope scattering but none by spins, and wave-like tunnelling between branches, on forces from r²SCAN+U", "program": "The DFT code, phono3py 4.13 and FourPhonon 1.3, with our own scripts for the force constants", "known_error": "In our test of r²SCAN near 300 K on 44 crystals that are bonded in three dimensions, it lay typically 13% above single crystals' measured values and 50% above polycrystals', and one in ten was off by a factor of 2. None of those was a metal or a magnet, or held hydrogen."}, "notes": ["The crystal is taken as perfectly ordered, and any mixing of its elements on one kind of site, as in a solid solution, would usually lower the conductivity, and greatly if their masses differ widely.", "The conductivity is a mean over directions, for the perfect lattice as it is at 0 K, whether or not that survives to this temperature.", "The force constants were fitted to the forces in 70 randomly displaced supercells, with Born charges found by perturbation theory with PBEsol+U, on the crystal as relaxed in that, with a U of 2.4 eV on V.", "The forces are those of the antiferromagnetic state that was calculated, at 0 K. Heat that the spins carry is left out, and so is their scattering of phonons. That scattering would lower the lattice's part, above all where the spins are disordered. In our test at 300 K, MnF₂, MnO and MnTe, and NiO and Fe₂O₃ with a U, came out at 0.7 to 1.4 times their measured conductivities, but Cr₂O₃ at 3.4 times.", "The strongest bonds set the cubic forces' share, which says little of a loosely held atom.", "The carriers' medians are weighted by the heat that each mode carries, and that of the free path needn't be the product of the other two. These medians follow whichever modes still carry the heat, so more scattering can raise them.", "Branches are counted from the lowest at each wavevector.", "The phonons' mesh has 350 wavevectors, and a listed mode's share of the heat is that of all its equivalent wavevectors together. The modes nearest Γ also stand for the longer waves that the mesh misses, so their shares, and those of the lowest frequencies, depend on the mesh. The four-phonon rates are sampled at random, so the lifetime and share of a mode that is scattered mostly that way can be far off.", "Tunnelling between branches is in the conductivity, and is left out of the shares of the heat and of the medians.", "An element's sites are numbered in the order in which the structure lists them.", "The heat capacity and the diffusivity too are the vibrations' alone.", "Wavevectors q are in the reciprocal axes of the conventional cell.", "The remaining notes are on the crystal's structure and ground state.", "In our tests on oxides, the gap in r²SCAN with a U missed measured ones by 0.5 eV on average, and was about as often too wide as too narrow.", "r²SCAN+U can choose the wrong magnetic order, or give one to a crystal that really has none."], "values": {"conductivity_W_per_m_K": 4.7, "conductivity_by_axis_W_per_m_K": {"a": 4.2, "b": 3.8, "c": 6.4}, "principal_conductivities_W_per_m_K": [3.8, 4.0, 6.4], "isotopically_pure_conductivity_W_per_m_K": 4.8, "conductivity_in_100_nm_grains_W_per_m_K": 3.9, "conductivity_by_axis_within_one_100_nm_grain_W_per_m_K": {"a": 3.5, "b": 3.0, "c": 5.4}, "frequency_below_which_heat_is_carried_in_100_nm_grains_cm-1": {"50%": 117, "90%": 383}, "percent_of_heat_by_the_lowest_three_branches_in_100_nm_grains": 57, "lattice_thermal_diffusivity_mm2_per_s": 1.5, "isochoric_heat_capacity_MJ_per_m3_K": 3.26, "heat_carriers": {"median_free_path_nm": 12, "median_speed_km_per_s": 3.9, "median_lifetime_ps": 2.8, "percent_of_heat_capacity_that_carries_half_the_heat": 0.89}, "frequency_below_which_heat_is_carried_cm-1": {"50%": 91, "90%": 321}, "percent_of_heat_by_frequency_cm-1": {"0 to 100": 55, "100 to 200": 23, "200 to 300": 11, "300 to 400": 4, "400 to 500": 2, "500 to 600": 2, "over 600": 4}, "percent_of_heat_by_branch": {"1": 27, "2": 22, "3": 16, "4": 3, "5": 3, "6": 3, "7 to 60": 26}, "modes_that_carry_the_most_heat": [{"branch": 1, "at": "q = (0, 1/5, 0)", "equivalent_wavevectors": 2, "frequency_cm-1": 31, "speed_km_per_s": 4.2, "lifetime_ps": 56, "percent_of_heat": 4.7}, {"branch": 2, "at": "q = (0, 0, 1/7)", "equivalent_wavevectors": 2, "frequency_cm-1": 42, "speed_km_per_s": 4.3, "lifetime_ps": 33, "percent_of_heat": 3.6}, {"branch": 3, "at": "q = (1/5, 0, 0)", "equivalent_wavevectors": 2, "frequency_cm-1": 59, "speed_km_per_s": 8.2, "lifetime_ps": 12, "percent_of_heat": 3.5}, {"branch": 1, "at": "q = (0, 0, 1/7)", "equivalent_wavevectors": 2, "frequency_cm-1": 40, "speed_km_per_s": 4.0, "lifetime_ps": 28, "percent_of_heat": 2.6}, {"branch": 1, "at": "q = (1/5, 1/5, 0)", "equivalent_wavevectors": 4, "frequency_cm-1": 39, "speed_km_per_s": 3.9, "lifetime_ps": 17, "percent_of_heat": 2.1}, {"branch": 1, "at": "q = (1/5, 1/5, −1/7)", "equivalent_wavevectors": 4, "frequency_cm-1": 42, "speed_km_per_s": 3.4, "lifetime_ps": 20, "percent_of_heat": 2.0}, {"branch": 2, "at": "q = (1/5, 1/5, 0)", "equivalent_wavevectors": 4, "frequency_cm-1": 46, "speed_km_per_s": 4.5, "lifetime_ps": 11, "percent_of_heat": 1.8}, {"branch": 1, "at": "q = (1/5, 0, −1/7)", "equivalent_wavevectors": 2, "frequency_cm-1": 42, "speed_km_per_s": 4.6, "lifetime_ps": 13, "percent_of_heat": 1.6}], "heat_capacity_weighted_anharmonic_linewidth_percent_of_frequency": 2.9, "cubic_forces_at_classical_thermal_displacements_percent_of_harmonic": 18, "four_phonon_percent_of_heat_carrying_phonons_scattering": 15, "tunnelling_percent_of_conductivity": 19}, "structure": {"cell": {"a": 10.124, "b": 8.864, "c": 5.326, "beta": 111.87}, "sites": [["Mg", "4e", 0, 0.237, 0.25], ["V", "4e", 0, 0.5902, 0.25], ["Si", "8f", 0.2056, 0.0898, 0.697], ["O", "8f", 0.1184, 0.2431, 0.6509], ["O", "8f", 0.1226, 0.4018, 0.1743], ["O", "8f", 0.1524, 0.0297, 0.3779]], "relaxed_in": "r²SCAN+U (U = 1 eV on V)", "starting_structure": "a calculated one from the Alexandria database"}, "ground_state": {"method": "r²SCAN+U", "program": "dft", "energy_above_hull_meV_per_atom": 21, "magnetic_order": "antiferromagnetic"}, "notes_on_the_results": {"notes": ["The direction of the lowest principal value lies along b.", "The conductivity would be 16% higher without four-phonon scattering, and unchanged in the relaxation-time approximation.", "Our own correction for the longest sound waves, which phono3py's mesh samples poorly, gives 12% of the conductivity.", "The grains' walls are taken to scatter every phonon. The conductivity in grains includes 0.92 W/(m K) of tunnelling, which was calculated again with the walls' scattering added to the modes' widths. The values by axis within one grain include tunnelling.", "Tunnelling isn't calculated again for the mean values without four-phonon scattering and with one isotope of each element, but is held at 0.91 W/(m K).", "By the fitted force constants, the lowest optical mode at Γ is 115 cm⁻¹, with 70% of its kinetic energy on O (63% on O3) and 27% on Si; and the lowest mode of the waves that double the cell, at the zone-boundary point q = (1, 0, 0), is 74 cm⁻¹, with 62% of its kinetic energy on O (35% on O1 and 21% on O3), 24% on Si and 14% on Mg. A mode can be low because its atoms are heavy, so these shares needn't show which atom is held most loosely.", "A separate calculation of its harmonic spectrum, by frozen waves, found no imaginary mode at its own wavevectors."]}, "run_times": {"this_property": ["Drawing of randomly displaced supercells: 4 s on 4 vCPUs (AMD EPYC).", "r²SCAN+U single point, 74 runs (spin-polarised): from 11 s (60 atoms, 6 k-points) to 41 s (100 atoms, 2×2×2 k-mesh) on 16 vCPUs, summing to 27 min.", "PBEsol+U single point (20 atoms, 45 k-points, spin-polarised): 22 s on 4 vCPUs (AMD EPYC).", "PBEsol+U single point (20 atoms, 175 k-points, spin-polarised): 20 s on 16 vCPUs (AMD EPYC).", "PBEsol+U relaxation (20 atoms, 45 k-points, spin-polarised, 6 steps): 18 s on 16 vCPUs (AMD EPYC).", "PBEsol+U single point with band energies, 2 runs (20 atoms, 175 k-points, spin-polarised): 23 s (bands at 10 k-points) and 32 s (bands at 79 k-points) on 16 vCPUs (AMD EPYC).", "PBEsol+U DFPT permittivity and Born charges with their ground state (20 atoms, 75 k-points, further k-points of its own for the field's response, spin-polarised): 55 s on 16 vCPUs (AMD EPYC).", "phono3py and FourPhonon, phonon Boltzmann transport with three-phonon scattering and randomly sampled four-phonon processes, after a fit of force constants to given forces (20 atoms, 350 three-phonon q-points): 10 min on 16 vCPUs (AMD EPYC).", "Together these used 11 vCPU-hours."]}}